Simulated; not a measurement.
{"formula": "Mn2ZrF8·6H2O", "space_group": "C2/c", "property": "infrared spectrum", "method": {"name": "r²SCAN+U+rVV10 (U = 1.7 eV on Mn), from the harmonic vibrations at Γ and the Born charges, with those charges from Berry phases, and with the electronic permittivity in HSE06", "program": "dft", "known_error": "In our tests of r²SCAN on 200 measured infrared and Raman lines of 41 crystals, half of the frequencies were within 1.6% and nine in ten within 7%, soft ones worst, but no intensity was compared with a measurement; none of those tests was on a magnet."}, "notes": ["In our tests HSE06's electronic permittivity was 5% below the measured one in MnO, and 7 to 25% below PBEsol+U's in four oxides.", "By symmetry, the optical modes are 43Ag + 44Bg, seen in Raman spectra alone; and 42Au + 42Bu, seen in infrared spectra alone.", "Only a few kinds of bond are examined in naming a mode's motion, so it may also stretch others.", "The lines are at their harmonic, transverse frequencies. Stability away from Γ wasn't calculated. Intensities are areas, averaged over directions and for a mole of the formula as it's written. A relative one has the largest as 100, and is null where symmetry forbids the line. Brackets give the direction of the field that is absorbed. Only the main shares of the kinetic energy are given.", "Harmonic stretches of bonds to H lie several per cent above the real ones.", "The remaining notes are on the crystal's structure and ground state.", "In our tests on five chlorides and bromides, the gap in r²SCAN with a U was up to 1.5 eV too narrow. We have tested no fluoride, whose gap may be several eV too narrow.", "r²SCAN+U+rVV10 can choose the wrong magnetic order, or give one to a crystal that really has none."], "caution": "Some of these results are doubtful; see the notes after them.", "values": {"infrared_active_lines": 84, "strongest_line_cm-1": 3312, "its_intensity_km_per_mol": 4409, "total_intensity_km_per_mol": 24487, "highest_polar_longitudinal_frequency_cm-1": 3508, "lines": [{"frequency_cm-1": 41, "symmetry": "Bg", "relative_intensity": null, "raman_active": true, "kinetic_energy": "F 36%, Mn 26%, Zr 19%"}, {"frequency_cm-1": 46, "symmetry": "Ag", "relative_intensity": null, "raman_active": true, "kinetic_energy": "F 37%, Mn 26%, Zr 24%"}, {"frequency_cm-1": 78, "symmetry": "Bu (⊥ b)", "relative_intensity": 0, "raman_active": false, "kinetic_energy": "F 50%, Mn 30%"}, {"frequency_cm-1": 84, "symmetry": "Bg", "relative_intensity": null, "raman_active": true, "kinetic_energy": "F 52%, Mn 27%"}, {"frequency_cm-1": 87, "symmetry": "Bg", "relative_intensity": null, "raman_active": true, "kinetic_energy": "F 67%, Mn 16%"}, {"frequency_cm-1": 90, "symmetry": "Au (∥ b)", "relative_intensity": 0, "raman_active": false, "kinetic_energy": "Mn 49%, O 25%, F 21%"}, {"frequency_cm-1": 95, "symmetry": "Bu (⊥ b)", "relative_intensity": 0, "raman_active": false, "kinetic_energy": "F 84%"}, {"frequency_cm-1": 97, "symmetry": "Ag", "relative_intensity": null, "raman_active": true, "kinetic_energy": "Mn 49%, F 28%, O 20%"}, {"frequency_cm-1": 101, "symmetry": "Bg", "relative_intensity": null, "raman_active": true, "kinetic_energy": "F 47%, Zr 29%"}, {"frequency_cm-1": 107, "symmetry": "Ag", "relative_intensity": null, "raman_active": true, "kinetic_energy": "O 46%, F 27%, Mn 22%"}, {"frequency_cm-1": 107, "symmetry": "Bg", "relative_intensity": null, "raman_active": true, "kinetic_energy": "Mn 48%, F 24%, O 23%"}, {"frequency_cm-1": 114, "symmetry": "Bu (⊥ b)", "relative_intensity": 0, "raman_active": false, "kinetic_energy": "Mn 37%, F 29%, O 18%"}, {"frequency_cm-1": 114, "symmetry": "Au (∥ b)", "relative_intensity": 0, "raman_active": false, "kinetic_energy": "F 59%, O 35%"}, {"frequency_cm-1": 116, "symmetry": "Ag", "relative_intensity": null, "raman_active": true, "kinetic_energy": "F 69%, O 19%"}, {"frequency_cm-1": 122, "symmetry": "Au (∥ b)", "relative_intensity": 0, "raman_active": false, "kinetic_energy": "F 44%, Mn 33%"}, {"frequency_cm-1": 125, "symmetry": "Bu (⊥ b)", "relative_intensity": 0, "raman_active": false, "kinetic_energy": "O 60%, F 19%", "motion": "shifts H₂O groups"}, {"frequency_cm-1": 127, "symmetry": "Ag", "relative_intensity": null, "raman_active": true, "kinetic_energy": "Mn 49%, F 32%"}, {"frequency_cm-1": 130, "symmetry": "Au (∥ b)", "relative_intensity": 0, "raman_active": false, "kinetic_energy": "F 39%, Mn 37%, O 21%"}, {"frequency_cm-1": 136, "symmetry": "Bg", "relative_intensity": null, "raman_active": true, "kinetic_energy": "F 44%, O 33%"}, {"frequency_cm-1": 138, "symmetry": "Au (∥ b)", "relative_intensity": 2, "raman_active": false, "kinetic_energy": "O 37%, F 29%, Mn 27%"}, {"frequency_cm-1": 142, "symmetry": "Ag", "relative_intensity": null, "raman_active": true, "kinetic_energy": "Mn 41%, F 32%, O 19%"}, {"frequency_cm-1": 146, "symmetry": "Bu (⊥ b)", "relative_intensity": 0, "raman_active": false, "kinetic_energy": "F 71%"}, {"frequency_cm-1": 147, "symmetry": "Bg", "relative_intensity": null, "raman_active": true, "kinetic_energy": "F 61%, Mn 16%, O 16%"}, {"frequency_cm-1": 154, "symmetry": "Au (∥ b)", "relative_intensity": 3, "raman_active": false, "kinetic_energy": "F 37%, Mn 29%, O 25%"}, {"frequency_cm-1": 160, "symmetry": "Bg", "relative_intensity": null, "raman_active": true, "kinetic_energy": "O 43%, F 36%"}, {"frequency_cm-1": 160, "symmetry": "Bu (⊥ b)", "relative_intensity": 0, "raman_active": false, "kinetic_energy": "O 50%, F 31%", "motion": "shifts H₂O groups"}, {"frequency_cm-1": 161, "symmetry": "Ag", "relative_intensity": null, "raman_active": true, "kinetic_energy": "O 50%, F 31%"}, {"frequency_cm-1": 170, "symmetry": "Au (∥ b)", "relative_intensity": 0, "raman_active": false, "kinetic_energy": "O 69%, F 15%", "motion": "shifts H₂O groups"}, {"frequency_cm-1": 173, "symmetry": "Bg", "relative_intensity": null, "raman_active": true, "kinetic_energy": "O 62%, F 23%", "motion": "shifts H₂O groups"}, {"frequency_cm-1": 174, "symmetry": "Bu (⊥ b)", "relative_intensity": 3, "raman_active": false, "kinetic_energy": "Mn 34%, O 33%, F 29%"}, {"frequency_cm-1": 182, "symmetry": "Ag", "relative_intensity": null, "raman_active": true, "kinetic_energy": "O 70%, F 15%", "motion": "shifts H₂O groups"}, {"frequency_cm-1": 186, "symmetry": "Au (∥ b)", "relative_intensity": 2, "raman_active": false, "kinetic_energy": "F 40%, O 37%, Mn 18%"}, {"frequency_cm-1": 189, "symmetry": "Bu (⊥ b)", "relative_intensity": 1, "raman_active": false, "kinetic_energy": "O 37%, F 31%, Mn 22%"}, {"frequency_cm-1": 192, "symmetry": "Bg", "relative_intensity": null, "raman_active": true, "kinetic_energy": "O 44%, Mn 30%, F 16%"}, {"frequency_cm-1": 208, "symmetry": "Ag", "relative_intensity": null, "raman_active": true, "kinetic_energy": "F 53%, O 29%"}, {"frequency_cm-1": 216, "symmetry": "Ag", "relative_intensity": null, "raman_active": true, "kinetic_energy": "O 49%, F 40%", "motion": "shifts H₂O groups"}, {"frequency_cm-1": 217, "symmetry": "Au (∥ b)", "relative_intensity": 0, "raman_active": false, "kinetic_energy": "F 51%, O 38%"}, {"frequency_cm-1": 218, "symmetry": "Bu (⊥ b)", "relative_intensity": 5, "raman_active": false, "kinetic_energy": "F 44%, O 39%"}, {"frequency_cm-1": 218, "symmetry": "Bg", "relative_intensity": null, "raman_active": true, "kinetic_energy": "F 45%, O 31%"}, {"frequency_cm-1": 226, "symmetry": "Bu (⊥ b)", "relative_intensity": 4, "raman_active": false, "kinetic_energy": "F 32%, O 30%, Mn 17%"}, {"frequency_cm-1": 227, "symmetry": "Bg", "relative_intensity": null, "raman_active": true, "kinetic_energy": "O 71%, F 15%", "motion": "shifts H₂O groups"}, {"frequency_cm-1": 233, "symmetry": "Ag", "relative_intensity": null, "raman_active": true, "kinetic_energy": "F 76%, O 19%"}, {"frequency_cm-1": 237, "symmetry": "Au (∥ b)", "relative_intensity": 0, "raman_active": false, "kinetic_energy": "F 52%, O 37%"}, {"frequency_cm-1": 242, "symmetry": "Ag", "relative_intensity": null, "raman_active": true, "kinetic_energy": "O 47%, F 40%"}, {"frequency_cm-1": 246, "symmetry": "Bu (⊥ b)", "relative_intensity": 1, "raman_active": false, "kinetic_energy": "O 58%, F 28%", "motion": "shifts H₂O groups"}, {"frequency_cm-1": 248, "symmetry": "Ag", "relative_intensity": null, "raman_active": true, "kinetic_energy": "O 68%, F 17%", "motion": "shifts H₂O groups"}, {"frequency_cm-1": 249, "symmetry": "Au (∥ b)", "relative_intensity": 1, "raman_active": false, "kinetic_energy": "F 55%, O 35%"}, {"frequency_cm-1": 254, "symmetry": "Bg", "relative_intensity": null, "raman_active": true, "kinetic_energy": "O 63%", "motion": "shifts H₂O groups"}, {"frequency_cm-1": 257, "symmetry": "Ag", "relative_intensity": null, "raman_active": true, "kinetic_energy": "O 68%", "motion": "shifts H₂O groups"}, {"frequency_cm-1": 257, "symmetry": "Au (∥ b)", "relative_intensity": 0, "raman_active": false, "kinetic_energy": "O 47%, F 39%"}, {"frequency_cm-1": 263, "symmetry": "Bg", "relative_intensity": null, "raman_active": true, "kinetic_energy": "F 62%, O 28%"}, {"frequency_cm-1": 265, "symmetry": "Au (∥ b)", "relative_intensity": 1, "raman_active": false, "kinetic_energy": "O 76%", "motion": "shifts H₂O groups"}, {"frequency_cm-1": 267, "symmetry": "Bg", "relative_intensity": null, "raman_active": true, "kinetic_energy": "O 64%, F 19%", "motion": "shifts H₂O groups"}, {"frequency_cm-1": 267, "symmetry": "Bu (⊥ b)", "relative_intensity": 2, "raman_active": false, "kinetic_energy": "O 78%", "motion": "shifts H₂O groups"}, {"frequency_cm-1": 272, "symmetry": "Bu (⊥ b)", "relative_intensity": 0, "raman_active": false, "kinetic_energy": "F 47%, O 33%"}, {"frequency_cm-1": 282, "symmetry": "Bg", "relative_intensity": null, "raman_active": true, "kinetic_energy": "F 51%, Zr 25%, O 18%"}, {"frequency_cm-1": 284, "symmetry": "Bu (⊥ b)", "relative_intensity": 0, "raman_active": false, "kinetic_energy": "O 43%, F 40%"}, {"frequency_cm-1": 291, "symmetry": "Bg", "relative_intensity": null, "raman_active": true, "kinetic_energy": "O 45%, F 40%"}, {"frequency_cm-1": 293, "symmetry": "Bu (⊥ b)", "relative_intensity": 0, "raman_active": false, "kinetic_energy": "F 48%, O 45%"}, {"frequency_cm-1": 293, "symmetry": "Ag", "relative_intensity": null, "raman_active": true, "kinetic_energy": "F 54%, O 35%"}, {"frequency_cm-1": 296, "symmetry": "Ag", "relative_intensity": null, "raman_active": true, "kinetic_energy": "F 58%, O 33%"}, {"frequency_cm-1": 299, "symmetry": "Au (∥ b)", "relative_intensity": 0, "raman_active": false, "kinetic_energy": "F 50%, O 41%"}, {"frequency_cm-1": 310, "symmetry": "Ag", "relative_intensity": null, "raman_active": true, "kinetic_energy": "F 85%", "motion": "stretches Zr–F"}, {"frequency_cm-1": 310, "symmetry": "Bu (⊥ b)", "relative_intensity": 2, "raman_active": false, "kinetic_energy": "F 38%, O 31%, Zr 18%"}, {"frequency_cm-1": 311, "symmetry": "Bg", "relative_intensity": null, "raman_active": true, "kinetic_energy": "O 42%, F 36%"}, {"frequency_cm-1": 312, "symmetry": "Au (∥ b)", "relative_intensity": 2, "raman_active": false, "kinetic_energy": "F 57%, O 21%"}, {"frequency_cm-1": 322, "symmetry": "Au (∥ b)", "relative_intensity": 0, "raman_active": false, "kinetic_energy": "F 52%, O 35%"}, {"frequency_cm-1": 325, "symmetry": "Ag", "relative_intensity": null, "raman_active": true, "kinetic_energy": "F 33%, O 30%, Zr 22%"}, {"frequency_cm-1": 327, "symmetry": "Au (∥ b)", "relative_intensity": 1, "raman_active": false, "kinetic_energy": "F 48%, O 31%"}, {"frequency_cm-1": 330, "symmetry": "Bg", "relative_intensity": null, "raman_active": true, "kinetic_energy": "F 75%, O 18%"}, {"frequency_cm-1": 347, "symmetry": "Bu (⊥ b)", "relative_intensity": 3, "raman_active": false, "kinetic_energy": "F 84%", "motion": "stretches Zr–F"}, {"frequency_cm-1": 347, "symmetry": "Au (∥ b)", "relative_intensity": 0, "raman_active": false, "kinetic_energy": "F 55%, O 37%"}, {"frequency_cm-1": 347, "symmetry": "Ag", "relative_intensity": null, "raman_active": true, "kinetic_energy": "F 53%, O 35%"}, {"frequency_cm-1": 361, "symmetry": "Bu (⊥ b)", "relative_intensity": 4, "raman_active": false, "kinetic_energy": "F 58%, O 34%"}, {"frequency_cm-1": 363, "symmetry": "Bg", "relative_intensity": null, "raman_active": true, "kinetic_energy": "F 67%, O 25%"}, {"frequency_cm-1": 365, "symmetry": "Au (∥ b)", "relative_intensity": 2, "raman_active": false, "kinetic_energy": "F 60%, O 31%"}, {"frequency_cm-1": 365, "symmetry": "Bu (⊥ b)", "relative_intensity": 11, "raman_active": false, "kinetic_energy": "F 61%"}, {"frequency_cm-1": 368, "symmetry": "Ag", "relative_intensity": null, "raman_active": true, "kinetic_energy": "F 90%"}, {"frequency_cm-1": 370, "symmetry": "Bg", "relative_intensity": null, "raman_active": true, "kinetic_energy": "F 65%, O 18%"}, {"frequency_cm-1": 379, "symmetry": "Au (∥ b)", "relative_intensity": 2, "raman_active": false, "kinetic_energy": "F 80%"}, {"frequency_cm-1": 388, "symmetry": "Ag", "relative_intensity": null, "raman_active": true, "kinetic_energy": "F 64%, O 25%", "motion": "stretches Zr–F"}, {"frequency_cm-1": 391, "symmetry": "Bg", "relative_intensity": null, "raman_active": true, "kinetic_energy": "F 70%, O 18%", "motion": "stretches Zr–F"}, {"frequency_cm-1": 394, "symmetry": "Ag", "relative_intensity": null, "raman_active": true, "kinetic_energy": "F 64%, O 31%"}, {"frequency_cm-1": 395, "symmetry": "Bu (⊥ b)", "relative_intensity": 6, "raman_active": false, "kinetic_energy": "F 66%, O 19%", "motion": "stretches Zr–F"}, {"frequency_cm-1": 400, "symmetry": "Bu (⊥ b)", "relative_intensity": 3, "raman_active": false, "kinetic_energy": "F 62%, O 21%", "motion": "stretches Zr–F"}, {"frequency_cm-1": 401, "symmetry": "Bg", "relative_intensity": null, "raman_active": true, "kinetic_energy": "F 82%", "motion": "stretches Zr–F"}, {"frequency_cm-1": 406, "symmetry": "Au (∥ b)", "relative_intensity": 0, "raman_active": false, "kinetic_energy": "F 85%"}, {"frequency_cm-1": 412, "symmetry": "Bu (⊥ b)", "relative_intensity": 0, "raman_active": false, "kinetic_energy": "F 51%, O 35%"}, {"frequency_cm-1": 416, "symmetry": "Bu (⊥ b)", "relative_intensity": 6, "raman_active": false, "kinetic_energy": "F 74%, Zr 18%", "motion": "stretches Zr–F"}, {"frequency_cm-1": 417, "symmetry": "Au (∥ b)", "relative_intensity": 9, "raman_active": false, "kinetic_energy": "F 62%, Zr 17%, O 16%", "motion": "stretches Zr–F"}, {"frequency_cm-1": 418, "symmetry": "Bg", "relative_intensity": null, "raman_active": true, "kinetic_energy": "F 70%, O 26%"}, {"frequency_cm-1": 424, "symmetry": "Ag", "relative_intensity": null, "raman_active": true, "kinetic_energy": "F 73%", "motion": "stretches Zr–F"}, {"frequency_cm-1": 433, "symmetry": "Ag", "relative_intensity": null, "raman_active": true, "kinetic_energy": "O 65%, Mn 18%", "motion": "shifts H₂O groups"}, {"frequency_cm-1": 434, "symmetry": "Bu (⊥ b)", "relative_intensity": 4, "raman_active": false, "kinetic_energy": "F 45%, O 40%"}, {"frequency_cm-1": 438, "symmetry": "Bg", "relative_intensity": null, "raman_active": true, "kinetic_energy": "O 51%, F 25%", "motion": "shifts H₂O groups"}, {"frequency_cm-1": 444, "symmetry": "Au (∥ b)", "relative_intensity": 2, "raman_active": false, "kinetic_energy": "O 53%, F 23%", "motion": "shifts H₂O groups"}, {"frequency_cm-1": 474, "symmetry": "Bg", "relative_intensity": null, "raman_active": true, "kinetic_energy": "F 49%, Zr 24%", "motion": "stretches Zr–F"}, {"frequency_cm-1": 519, "symmetry": "Au (∥ b)", "relative_intensity": 0, "raman_active": false, "kinetic_energy": "F 68%, H 30%", "motion": "stretches Zr–F"}, {"frequency_cm-1": 522, "symmetry": "Ag", "relative_intensity": null, "raman_active": true, "kinetic_energy": "F 95%", "motion": "stretches Zr–F"}, {"frequency_cm-1": 537, "symmetry": "Bu (⊥ b)", "relative_intensity": 0, "raman_active": false, "kinetic_energy": "H 95%", "motion": "turns H₂O groups"}, {"frequency_cm-1": 541, "symmetry": "Au (∥ b)", "relative_intensity": 0, "raman_active": false, "kinetic_energy": "H 68%, F 28%", "motion": "turns H₂O groups"}, {"frequency_cm-1": 568, "symmetry": "Ag", "relative_intensity": null, "raman_active": true, "kinetic_energy": "H 96%", "motion": "turns H₂O groups"}, {"frequency_cm-1": 571, "symmetry": "Bg", "relative_intensity": null, "raman_active": true, "kinetic_energy": "H 96%", "motion": "turns H₂O groups"}, {"frequency_cm-1": 608, "symmetry": "Au (∥ b)", "relative_intensity": 0, "raman_active": false, "kinetic_energy": "H 95%", "motion": "turns H₂O groups"}, {"frequency_cm-1": 615, "symmetry": "Bu (⊥ b)", "relative_intensity": 0, "raman_active": false, "kinetic_energy": "H 96%", "motion": "turns H₂O groups"}, {"frequency_cm-1": 631, "symmetry": "Ag", "relative_intensity": null, "raman_active": true, "kinetic_energy": "H 93%", "motion": "turns H₂O groups"}, {"frequency_cm-1": 634, "symmetry": "Bg", "relative_intensity": null, "raman_active": true, "kinetic_energy": "H 94%", "motion": "turns H₂O groups"}, {"frequency_cm-1": 694, "symmetry": "Bg", "relative_intensity": null, "raman_active": true, "kinetic_energy": "H 93%", "motion": "turns H₂O groups"}, {"frequency_cm-1": 694, "symmetry": "Bu (⊥ b)", "relative_intensity": 7, "raman_active": false, "kinetic_energy": "H 91%", "motion": "turns H₂O groups"}, {"frequency_cm-1": 698, "symmetry": "Au (∥ b)", "relative_intensity": 2, "raman_active": false, "kinetic_energy": "H 90%", "motion": "turns H₂O groups"}, {"frequency_cm-1": 701, "symmetry": "Ag", "relative_intensity": null, "raman_active": true, "kinetic_energy": "H 92%", "motion": "turns H₂O groups"}, {"frequency_cm-1": 712, "symmetry": "Bu (⊥ b)", "relative_intensity": 9, "raman_active": false, "kinetic_energy": "H 94%", "motion": "turns H₂O groups"}, {"frequency_cm-1": 728, "symmetry": "Au (∥ b)", "relative_intensity": 2, "raman_active": false, "kinetic_energy": "H 95%", "motion": "turns H₂O groups"}, {"frequency_cm-1": 746, "symmetry": "Ag", "relative_intensity": null, "raman_active": true, "kinetic_energy": "H 95%", "motion": "turns H₂O groups"}, {"frequency_cm-1": 748, "symmetry": "Bu (⊥ b)", "relative_intensity": 9, "raman_active": false, "kinetic_energy": "H 93%", "motion": "turns H₂O groups"}, {"frequency_cm-1": 748, "symmetry": "Bg", "relative_intensity": null, "raman_active": true, "kinetic_energy": "H 95%", "motion": "turns H₂O groups"}, {"frequency_cm-1": 795, "symmetry": "Au (∥ b)", "relative_intensity": 12, "raman_active": false, "kinetic_energy": "H 93%", "motion": "turns H₂O groups"}, {"frequency_cm-1": 804, "symmetry": "Bg", "relative_intensity": null, "raman_active": true, "kinetic_energy": "H 94%", "motion": "turns H₂O groups"}, {"frequency_cm-1": 810, "symmetry": "Bg", "relative_intensity": null, "raman_active": true, "kinetic_energy": "H 94%", "motion": "turns H₂O groups"}, {"frequency_cm-1": 813, "symmetry": "Ag", "relative_intensity": null, "raman_active": true, "kinetic_energy": "H 95%", "motion": "turns H₂O groups"}, {"frequency_cm-1": 821, "symmetry": "Ag", "relative_intensity": null, "raman_active": true, "kinetic_energy": "H 95%", "motion": "turns H₂O groups"}, {"frequency_cm-1": 826, "symmetry": "Au (∥ b)", "relative_intensity": 1, "raman_active": false, "kinetic_energy": "H 94%", "motion": "turns H₂O groups"}, {"frequency_cm-1": 829, "symmetry": "Bu (⊥ b)", "relative_intensity": 6, "raman_active": false, "kinetic_energy": "H 95%", "motion": "turns H₂O groups"}, {"frequency_cm-1": 847, "symmetry": "Ag", "relative_intensity": null, "raman_active": true, "kinetic_energy": "H 94%", "motion": "turns H₂O groups"}, {"frequency_cm-1": 849, "symmetry": "Bg", "relative_intensity": null, "raman_active": true, "kinetic_energy": "H 94%", "motion": "turns H₂O groups"}, {"frequency_cm-1": 858, "symmetry": "Au (∥ b)", "relative_intensity": 0, "raman_active": false, "kinetic_energy": "H 98%", "motion": "turns H₂O groups"}, {"frequency_cm-1": 858, "symmetry": "Bu (⊥ b)", "relative_intensity": 7, "raman_active": false, "kinetic_energy": "H 92%", "motion": "turns H₂O groups"}, {"frequency_cm-1": 869, "symmetry": "Au (∥ b)", "relative_intensity": 5, "raman_active": false, "kinetic_energy": "H 92%", "motion": "turns H₂O groups"}, {"frequency_cm-1": 870, "symmetry": "Bg", "relative_intensity": null, "raman_active": true, "kinetic_energy": "H 93%", "motion": "turns H₂O groups"}, {"frequency_cm-1": 874, "symmetry": "Bu (⊥ b)", "relative_intensity": 0, "raman_active": false, "kinetic_energy": "H 97%", "motion": "turns H₂O groups"}, {"frequency_cm-1": 875, "symmetry": "Ag", "relative_intensity": null, "raman_active": true, "kinetic_energy": "H 93%", "motion": "turns H₂O groups"}, {"frequency_cm-1": 906, "symmetry": "Bu (⊥ b)", "relative_intensity": 1, "raman_active": false, "kinetic_energy": "H 98%", "motion": "turns H₂O groups"}, {"frequency_cm-1": 927, "symmetry": "Au (∥ b)", "relative_intensity": 0, "raman_active": false, "kinetic_energy": "H 98%", "motion": "turns H₂O groups"}, {"frequency_cm-1": 951, "symmetry": "Bg", "relative_intensity": null, "raman_active": true, "kinetic_energy": "H 95%", "motion": "turns H₂O groups"}, {"frequency_cm-1": 955, "symmetry": "Ag", "relative_intensity": null, "raman_active": true, "kinetic_energy": "H 96%", "motion": "turns H₂O groups"}, {"frequency_cm-1": 1620, "symmetry": "Bu (⊥ b)", "relative_intensity": 7, "raman_active": false, "kinetic_energy": "H 94%", "motion": "bends H₂O groups"}, {"frequency_cm-1": 1628, "symmetry": "Au (∥ b)", "relative_intensity": 2, "raman_active": false, "kinetic_energy": "H 94%", "motion": "bends H₂O groups"}, {"frequency_cm-1": 1631, "symmetry": "Bg", "relative_intensity": null, "raman_active": true, "kinetic_energy": "H 94%", "motion": "bends H₂O groups"}, {"frequency_cm-1": 1632, "symmetry": "Ag", "relative_intensity": null, "raman_active": true, "kinetic_energy": "H 94%", "motion": "bends H₂O groups"}, {"frequency_cm-1": 1646, "symmetry": "Bu (⊥ b)", "relative_intensity": 0, "raman_active": false, "kinetic_energy": "H 94%", "motion": "bends H₂O groups"}, {"frequency_cm-1": 1648, "symmetry": "Au (∥ b)", "relative_intensity": 2, "raman_active": false, "kinetic_energy": "H 94%", "motion": "bends H₂O groups"}, {"frequency_cm-1": 1663, "symmetry": "Bg", "relative_intensity": null, "raman_active": true, "kinetic_energy": "H 94%", "motion": "bends H₂O groups"}, {"frequency_cm-1": 1664, "symmetry": "Ag", "relative_intensity": null, "raman_active": true, "kinetic_energy": "H 94%", "motion": "bends H₂O groups"}, {"frequency_cm-1": 1685, "symmetry": "Bg", "relative_intensity": null, "raman_active": true, "kinetic_energy": "H 93%", "motion": "bends H₂O groups"}, {"frequency_cm-1": 1690, "symmetry": "Ag", "relative_intensity": null, "raman_active": true, "kinetic_energy": "H 93%", "motion": "bends H₂O groups"}, {"frequency_cm-1": 1695, "symmetry": "Bu (⊥ b)", "relative_intensity": 1, "raman_active": false, "kinetic_energy": "H 94%", "motion": "bends H₂O groups"}, {"frequency_cm-1": 1701, "symmetry": "Au (∥ b)", "relative_intensity": 3, "raman_active": false, "kinetic_energy": "H 94%", "motion": "bends H₂O groups"}, {"frequency_cm-1": 3302, "symmetry": "Bg", "relative_intensity": null, "raman_active": true, "kinetic_energy": "H 94%", "motion": "stretches O–H"}, {"frequency_cm-1": 3304, "symmetry": "Ag", "relative_intensity": null, "raman_active": true, "kinetic_energy": "H 94%", "motion": "stretches O–H"}, {"frequency_cm-1": 3312, "symmetry": "Bu (⊥ b)", "relative_intensity": 100, "raman_active": false, "kinetic_energy": "H 95%", "motion": "stretches O–H"}, {"frequency_cm-1": 3319, "symmetry": "Au (∥ b)", "relative_intensity": 16, "raman_active": false, "kinetic_energy": "H 95%", "motion": "stretches O–H"}, {"frequency_cm-1": 3335, "symmetry": "Bu (⊥ b)", "relative_intensity": 20, "raman_active": false, "kinetic_energy": "H 94%", "motion": "stretches O–H"}, {"frequency_cm-1": 3345, "symmetry": "Au (∥ b)", "relative_intensity": 25, "raman_active": false, "kinetic_energy": "H 94%", "motion": "stretches O–H"}, {"frequency_cm-1": 3354, "symmetry": "Bg", "relative_intensity": null, "raman_active": true, "kinetic_energy": "H 96%", "motion": "stretches O–H symmetrically"}, {"frequency_cm-1": 3358, "symmetry": "Ag", "relative_intensity": null, "raman_active": true, "kinetic_energy": "H 95%", "motion": "stretches O–H"}, {"frequency_cm-1": 3378, "symmetry": "Bu (⊥ b)", "relative_intensity": 15, "raman_active": false, "kinetic_energy": "H 93%", "motion": "stretches O–H"}, {"frequency_cm-1": 3379, "symmetry": "Bg", "relative_intensity": null, "raman_active": true, "kinetic_energy": "H 92%", "motion": "stretches O–H antisymmetrically"}, {"frequency_cm-1": 3379, "symmetry": "Ag", "relative_intensity": null, "raman_active": true, "kinetic_energy": "H 93%", "motion": "stretches O–H"}, {"frequency_cm-1": 3383, "symmetry": "Au (∥ b)", "relative_intensity": 38, "raman_active": false, "kinetic_energy": "H 94%", "motion": "stretches O–H"}, {"frequency_cm-1": 3411, "symmetry": "Bg", "relative_intensity": null, "raman_active": true, "kinetic_energy": "H 92%", "motion": "stretches O–H antisymmetrically"}, {"frequency_cm-1": 3411, "symmetry": "Ag", "relative_intensity": null, "raman_active": true, "kinetic_energy": "H 92%", "motion": "stretches O–H antisymmetrically"}, {"frequency_cm-1": 3424, "symmetry": "Bu (⊥ b)", "relative_intensity": 82, "raman_active": false, "kinetic_energy": "H 93%", "motion": "stretches O–H antisymmetrically"}, {"frequency_cm-1": 3426, "symmetry": "Au (∥ b)", "relative_intensity": 23, "raman_active": false, "kinetic_energy": "H 95%", "motion": "stretches O–H"}, {"frequency_cm-1": 3430, "symmetry": "Ag", "relative_intensity": null, "raman_active": true, "kinetic_energy": "H 96%", "motion": "stretches O–H symmetrically"}, {"frequency_cm-1": 3439, "symmetry": "Bu (⊥ b)", "relative_intensity": 54, "raman_active": false, "kinetic_energy": "H 94%", "motion": "stretches O–H"}, {"frequency_cm-1": 3440, "symmetry": "Bg", "relative_intensity": null, "raman_active": true, "kinetic_energy": "H 95%", "motion": "stretches O–H"}, {"frequency_cm-1": 3455, "symmetry": "Ag", "relative_intensity": null, "raman_active": true, "kinetic_energy": "H 94%", "motion": "stretches O–H"}, {"frequency_cm-1": 3456, "symmetry": "Bg", "relative_intensity": null, "raman_active": true, "kinetic_energy": "H 95%", "motion": "stretches O–H"}, {"frequency_cm-1": 3456, "symmetry": "Au (∥ b)", "relative_intensity": 4, "raman_active": false, "kinetic_energy": "H 95%", "motion": "stretches O–H"}, {"frequency_cm-1": 3471, "symmetry": "Bu (⊥ b)", "relative_intensity": 8, "raman_active": false, "kinetic_energy": "H 95%", "motion": "stretches O–H"}, {"frequency_cm-1": 3500, "symmetry": "Au (∥ b)", "relative_intensity": 7, "raman_active": false, "kinetic_energy": "H 93%", "motion": "stretches O–H antisymmetrically"}]}, "structure": {"cell": {"a": 11.174, "b": 8.061, "c": 12.487, "beta": 111.44}, "sites": [["Mn", "8f", 0.1784, 0.1101, 0.2131], ["Zr", "4e", 0, 0.7652, 0.25], ["O", "8f", 0.0384, 0.2996, 0.1075], ["O", "8f", 0.1868, 0.2231, 0.3678], ["O", "8f", 0.2001, 0.0222, 0.0572], ["H", "8f", 0.0495, 0.3104, 0.0332], ["H", "8f", 0.0624, 0.4075, 0.1463], ["H", "8f", 0.1073, 0.2397, 0.3829], ["H", "8f", 0.1297, 0.0267, 0.982], ["H", "8f", 0.2256, 0.4202, 0.9503], ["H", "8f", 0.2365, 0.325, 0.396], ["F", "8f", 0.0042, 0.0285, 0.8565], ["F", "8f", 0.0883, 0.3202, 0.9189], ["F", "8f", 0.1155, 0.4316, 0.7299], ["F", "8f", 0.1906, 0.1447, 0.7892]], "relaxed_in": "r²SCAN+U+rVV10 (U = 1.7 eV on Mn)", "starting_structure": "a calculated one from the Materials Project"}, "ground_state": {"method": "r²SCAN+U+rVV10", "program": "dft", "energy_above_hull_meV_per_atom": 0, "magnetic_order": "antiferromagnetic"}, "notes_on_the_results": {"notes": ["The second strongest line, at 3424 cm⁻¹, is 82% as strong as the strongest, so a small error could make them change places.", "The Born charges, as means over directions and each element's atoms, are 2.30 for Mn, 4.54 for Zr, −1.15 for O, 0.63 for H and −1.22 for F. A line's dipole needn't follow from the mean Born charges, since their principal values run from −1.35 to −0.82 for O, from 0.26 to 1.31 for H and from −1.93 to −0.64 for F."]}, "run_times": {"this_property": ["r²SCAN+U+rVV10 finite-difference Γ-point phonons with their ground state (58 atoms, 24 k-points, spin-polarised): 39 min on 16 vCPUs (AMD EPYC).", "r²SCAN+U+rVV10 single point with Berry-phase polarisation, 88 runs (58 atoms, 4×4×4 k-mesh, spin-polarised): 31 s to 2.5 min each on 16 vCPUs, summing to 83 min.", "HSE06 single point (58 atoms, 9 k-points, spin-polarised): 48 s on 16 vCPUs (AMD EPYC).", "HSE06 DFPT permittivity and Born charges with their ground state (58 atoms, 9 k-points, further k-points of its own for the field's response, spin-polarised): 25 min on 32 vCPUs (Intel Xeon).", "Together these used 46 vCPU-hours."]}}